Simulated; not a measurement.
{"formula": "Ca3Mg2", "space_group": "Fdd2", "property": "electric field gradients and quadrupole couplings", "method": {"name": "r²SCAN", "program": "dft", "known_error": "In our tests on 74 crystals, 83 quadrupole couplings of various elements lay typically 10% from the measured ones, and within 25% four times in five, though small ones can be far off."}, "notes": ["The gradients are for atoms at rest. Vzz is the tensor's principal value of largest size. A coupling is the size of eQVzz/h, for the isotope's tabulated quadrupole moment Q (Stone, IAEA, INDC(NDS)-0833, 2021). A site's number counts its element's sites in the structure's order."], "caution": "Some of these results are doubtful; see the notes after them.", "structure": {"cell": {"a": 12.097, "b": 17.352, "c": 6.515}, "sites": [["Ca", "8a", 0, 0, 0], ["Ca", "16b", 0.0363, 0.1048, 0.4985], ["Mg", "16b", 0.0196, 0.2029, 0.9657]], "relaxed_in": "r²SCAN", "starting_structure": "a calculated one from the Alexandria database"}, "values": {"sites": {"Ca1": {"Vzz_1e21_V_per_m2": 0.71, "asymmetry": 0.6, "isotope": "43Ca", "quadrupole_coupling_size_MHz": 0.7, "highest_NQR_line_MHz": 0.144}, "Ca2": {"Vzz_1e21_V_per_m2": 1.18, "asymmetry": 0.1, "isotope": "43Ca", "quadrupole_coupling_size_MHz": 1.16, "highest_NQR_line_MHz": 0.249}, "Mg": {"Vzz_1e21_V_per_m2": 0.35, "asymmetry": 0.88, "Vzz_axis": "at 74° to its shortest bond (to Ca)", "isotope": "25Mg", "quadrupole_coupling_size_MHz": 1.7, "highest_NQR_line_MHz": 0.458}}}, "ground_state": {"method": "r²SCAN", "program": "dft", "energy_above_hull_meV_per_atom": 113, "magnetic_order": "none"}, "notes_on_the_results": {"notes": ["At Ca1 and Ca2, a coarser mesh of k-points may change the gradient by up to a quarter, or by 0.04 × 10²¹ V/m² where it is small.", "Where the asymmetry is near 1, Vzz's sign and axis say little.", "The remaining notes are on the crystal's structure and ground state.", "Another structure of this formula, one from Alexandria in space group P4/mbm, lies 62 meV per atom below the crystal."]}, "run_times": {"this_property": ["r²SCAN single point with electric field gradients, 2 runs (10 atoms): 23 s (648 k-points) and 40 s (1,280 k-points) on 16 vCPUs (Intel Xeon)."]}}